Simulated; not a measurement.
{"formula": "Ce2H2BrCl3", "space_group": "P3m1", "property": "effective masses", "method": {"name": "r²SCAN+rVV10 without spin–orbit coupling or phonons, as the bare bands' conductivity masses, averaged over each edge's carriers at 300 K", "program": "The DFT code and BoltzTraP2 26.3.1"}, "notes": ["A carrier's mass is the harmonic mean over directions.", "The distance to the next band is the least at one k-point, among the states within 0.1 eV of the edge.", "The masses are averaged over magnetic domains.", "A density-of-states mass is that of one band with both spins which would hold as many carriers.", "The moments are held in their order, which a real crystal may have lost at 300 K. Another order, even of nearly the same energy, can halve or double a heavy mass.", "Values are capped at 50 mₑ. A heavier mass is only rough, and the interpolation's noise can make it far too light.", "Coordinates of k are in the reciprocal axes of the conventional cell.", "The remaining notes are on the crystal's structure and ground state.", "r²SCAN leaves the 4f electron of trivalent Ce at the Fermi level, which can make an insulator a metal. A partly filled 4f shell has several states in r²SCAN, and a calculation can end in one that is up to 0.1 eV per atom above the lowest.", "Beside the open 4f shell of trivalent Ce, Eu or Yb, the gap in r²SCAN+rVV10 usually opens at the 4f levels, and was 4 to 8 times too narrow in our tests on five oxides.", "r²SCAN+rVV10 can choose the wrong magnetic order, or give one to a crystal that really has none."], "caution": "Some of these results are doubtful; see the notes after them.", "structure": {"cell": {"a": 3.984, "c": 13.126}, "sites": [["Ce", "1a", 0, 0, 0], ["Ce", "1a", 0, 0, 0.4873], ["H", "1b", "1/3", "2/3", 0.4872], ["H", "1c", "2/3", "1/3", 0.9984], ["Br", "1b", "1/3", "2/3", 0.85], ["Cl", "1b", "1/3", "2/3", 0.1336], ["Cl", "1c", "2/3", "1/3", 0.3527], ["Cl", "1c", "2/3", "1/3", 0.6217]], "relaxed_in": "r²SCAN+rVV10", "starting_structure": "a calculated one from the Open Quantum Materials Database"}, "values": {"electron_mass_mₑ": 30, "electron_masses_by_direction_mₑ": {"in the ab plane": 20, "along c": "over 50"}, "electron_density_of_states_mass_mₑ": 12, "effective_density_of_conduction_states_at_300_K_per_cm3": 1.1e+21, "conduction_bottom_at": "near k = (0.26, 0.26, 0)", "distance_to_the_next_conduction_band_of_its_spin_eV": 0.04, "distance_to_the_conduction_bottom_of_the_other_spin_eV": 0.83, "hole_mass_mₑ": 28, "hole_masses_by_direction_mₑ": {"in the ab plane": 19, "along c": "over 50"}, "hole_density_of_states_mass_mₑ": 15, "effective_density_of_valence_states_at_300_K_per_cm3": 1.4e+21, "valence_top_at": "A", "distance_to_the_next_valence_band_of_its_spin_eV": 0.08, "distance_to_the_valence_top_of_the_other_spin_eV": 2.46}, "ground_state": {"method": "r²SCAN+rVV10", "program": "dft", "energy_above_hull_meV_per_atom": 0, "magnetic_order": "ferromagnetic", "kind_of_order_is_decided_in_this_method": false}, "notes_on_the_results": {"notes": ["Electrons, whose edge lies at a point near k = (0.26, 0.26, 0): 20.2 mₑ in the ab plane and 67000 along c, with a harmonic mean of 30.3. Their density-of-states mass, that of one band with both spins which would hold as many carriers as all their valleys do, is 12.4 mₑ. At the edge's own wavevector, the next band of its spin lies 0.09 eV higher. Among the states within 0.1 eV of the edge, that vertical distance falls to about 0.04 eV. The other spin's edge lies about 0.83 eV higher.", "Holes, whose edge lies at A: 18.7 mₑ in the ab plane and over 100000 along c, with a harmonic mean of 28.1. Their density-of-states mass, that of one band with both spins which would hold as many carriers as all their valleys do, is 14.7 mₑ. At the edge's own wavevector, the next band of its spin lies 0.10 eV lower. Among the states within 0.1 eV of the edge, that vertical distance falls to about 0.08 eV. The other spin's edge lies about 2.46 eV lower.", "The gap of these bands, 0.74 eV, is well under HSE06's, 3.80, so their edges may be other states than the real ones, or have other shapes.", "The conduction band may be cerium's 4f, which r²SCAN misplaces.", "The remaining notes are on the crystal's structure and ground state.", "The magnetic order is undecided, since the runs disagree on how the lowest states rank.", "The magnetic order is in doubt, since the runs that ranked the orders may have filled the orbitals differently.", "In its magnetic order, a distortion strains the crystal by up to 0.4% and shifts atoms by up to 0.01 Å, which is averaged out in the structure that is given."], "on_the_method": {"known_error": "We have no test on magnets or on bands as narrow as its electrons' and holes', whose masses depend strongly on the functional, and whose real carriers often hop as small polarons."}}, "run_times": {"this_property": ["r²SCAN+rVV10 single point with band energies, 5 runs (8 atoms, 225 k-points, spin-polarised): from 2.1 min (bands at 1 k-point) to 2.5 min (bands at 40 k-points) on 16 vCPUs, summing to 12 min.", "BoltzTraP2, band interpolation and Boltzmann transport (8 atoms, 8 bands, 85 irreducible k-points): 5 s on 4 vCPUs (AMD EPYC).", "Together these used 3.1 vCPU-hours."]}}